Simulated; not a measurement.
{"formula": "Sr2SnS4", "space_group": "Ama2", "property": "spontaneous polarisation and its reversal", "method": {"name": "r²SCAN+rVV10, with a search for a non-polar structure from which the Berry phase could be followed, at 0 K", "program": "The DFT code, with our own scripts for that search", "known_error": "The error of these figures isn't known, since our tests against measurement counted no such run."}, "notes": ["Of three far references that were found, DFT was given only the two that a learned potential, PET-OMat, chose after relaxing each itself. No value here is the potential's.", "References were sought only in the crystal's primitive cell. An antipolar order that needs a larger cell wasn't tried, and could lie far lower, even below the crystal.", "The search can miss a real ferroelectric, as in our tests it did NaNO₂, which reverses by turning its groups.", "The values leave out spin–orbit coupling.", "The remaining notes are on the crystal's structure and ground state.", "The gap in r²SCAN+rVV10 is typically 20 to 30% too narrow, by our tests."], "caution": "Some of these results are doubtful; see the notes after them.", "structure": {"cell": {"a": 9.981, "b": 10.312, "c": 7.269}, "sites": [["Sr", "4a", 0, 0, 0], ["Sr", "4b", 0.25, 0.1912, 0.4607], ["Sn", "4b", 0.25, 0.2773, 0.9725], ["S", "4b", 0.25, 0.0701, 0.8145], ["S", "4b", 0.25, 0.4396, 0.7378], ["S", "8c", 0.0546, 0.2742, 0.1646]], "relaxed_in": "r²SCAN+rVV10", "starting_structure": "a measured one from the Crystallography Open Database"}, "values": {"spontaneous_polarisation_μC_per_cm2": null, "switching_barrier_upper_bound_meV_per_atom": null, "polar_well_depth_upper_bound_meV_per_atom": null, "ideal_switching_field_upper_bound_MV_per_cm": null}, "ground_state": {"method": "r²SCAN+rVV10", "program": "dft", "energy_above_hull_meV_per_atom": 20, "magnetic_order": "none"}, "notes_on_the_results": {"notes": ["This run failed a check, so its figures are only in these notes, as calculated, and aren't given as values. The non-polar structure that was found is so distant that, without a firm path to it, it says little of the polar well.", "No polarisation or barrier is given. The reference is a non-polar structure halfway to the reversed crystal, but it has no gap, or one under 0.15 eV, in r²SCAN+rVV10 (whose gaps are usually too narrow). Each atom is taken straight to a nearby place of its kind in the reversed copy, so routes on which a group turns far, and most on which layers slide, aren't tried.", "Relaxed with its symmetry held, the reference has space group P4_2/mmc, and came out 328 meV per atom above the crystal.", "With its own axes and origin, it has a = 5.752 Å and c = 11.579 Å, with Sr at 2c (0, 0.5, 0), Sr at 2e (0, 0, 0.25), Sn at 2d (0, 0.5, 0.5), S at 2a (0, 0, 0), S at 2b (0.5, 0.5, 0) and S at 4i (0, 0.5, 0.2929).", "Another reference, in space group Cmcm, lies 342 meV per atom above the crystal. It gives no polarisation, since it has no gap, or one under 0.15 eV, in r²SCAN+rVV10 (whose gaps are usually too narrow).", "The reference lies so high that it says little of how firmly the crystal is polar, and no depth is given for the polar well.", "The search found only far references, which take a large shear, or a shift of over 1.2 Å for some atom or 0.56 Å as a root mean square. A real crystal may well not switch by so long a route."]}, "run_times": {"this_property": ["The learned potential PET-OMat, screening of polarisation-switching paths (14 atoms, 3 paths): 14 s on 4 vCPUs (AMD EPYC).", "r²SCAN+rVV10 relaxation, 4 runs (14 atoms): from 10 s (32 k-points, 8 steps) to 30 s (32 k-points, 16 steps) on 16 vCPUs, summing to 93 s.", "r²SCAN+rVV10 single point, 2 runs (14 atoms): 12 s (216 k-points) and 12 s (240 k-points) on 16 vCPUs (Intel Xeon).", "Together these used 32 vCPU-minutes."]}}